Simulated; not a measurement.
{"formula": "Sc3AuN", "space_group": "R-3c", "property": "Bader charges", "method": {"name": "r²SCAN, with Bader's analysis of the density", "program": "our DFT code", "known_error": "In our tests on over 100 crystals, our DFT code's and VASP's mean charges of an element differed by 0.01 e in the median, and by about 0.3 e at most, in perchlorates, where our DFT code's match a calculation with all the electrons."}, "notes": ["A Bader charge is not an oxidation state: in a salt it's usually smaller, and in an alloy it also counts how the atoms share the space.", "Our own script averages the atoms' charges, and gives any maximum of the density on a bond between two like atoms of a non-metal or metalloid to those atoms.", "Electrons between the atoms, as in an electride, count as an atom's unless the density has a maximum there.", "The values leave out spin–orbit coupling."], "structure": {"cell": {"a": 6.207, "c": 15.136}, "sites": [["Sc", "18e", 0.4432, 0, 0.25], ["Au", "6a", 0, 0, 0.25], ["N", "6b", 0, 0, 0]], "relaxed_in": "r²SCAN", "starting_structure": "a calculated one from the Alexandria database"}, "values": {"mean_charges_e": {"Sc": 1.61, "Au": -2.81, "N": -2.01}, "mean_basin_volumes_Å3": {"Sc": 11.0, "Au": 36.6, "N": 14.4}}, "ground_state": {"method": "r²SCAN", "program": "our DFT code", "energy_above_hull_meV_per_atom": 0, "magnetic_order": "none"}, "run_times": {"this_property": ["Our DFT code, r²SCAN single point with Bader charges (10 atoms, 8×8×8 k-mesh): 27 s on 4 vCPUs (Intel Xeon)."]}}